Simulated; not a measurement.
{"formula": "K3ScSi2O7", "space_group": "P6_3/mmc", "property": "Seebeck coefficient against doping and temperature", "of": {"carriers": "electrons"}, "method": {"name": "Boltzmann equation at a constant relaxation time, on r²SCAN's bands with spin–orbit coupling", "program": "The DFT code and BoltzTraP2 26.3.1", "known_error": "In our only tests with gaps over 1 eV in r²SCAN, on three oxides and TiCoSb, whose gaps reach 2.2 eV, it fell short of all 14 measured coefficients, typically by a third. Our checks add no k-points between the lines that a note describes, so a value can occasionally be off by several times what they show, above all where many bands cross near an edge, as in a supercell."}, "notes": ["Each mass is that of one parabolic band with as many electrons and the same conductivity or Seebeck coefficient.", "The values without an axis are for grains of all orientations side by side.", "While one sign of carrier conducts, the coefficient depends on how the relaxation time changes with energy, and not on its length. The second set of values has scattering in proportion to the density of states, which in doped crystals missed measurements by more, nearly always falling short, and sometimes had the wrong sign.", "The highest power factor is sought among the dopings of 10¹⁷ to 10²¹ per cm³ that give the coefficient the carriers' own sign, and leave the Fermi level within 0.5 eV of the gap.", "Doping only moves the Fermi level in the static crystal's bands, which is crude at 10²¹ per cm³. Phonon drag and polarons are left out, and whether the crystal can be so doped or so heated isn't calculated.", "The remaining notes are on the crystal's structure and ground state.", "The gap in r²SCAN is typically 20 to 30% too narrow, by our tests."], "values": {"net_doping_per_cm3": [1e+18, 1e+19, 1e+20, 1e+21], "seebeck_coefficient_microvolt_per_K": {"300 K": [-437, -244, -86, -20], "600 K": [-528, -332, -151, -38], "900 K": [-582, -384, -196, -54]}, "seebeck_coefficient_with_scattering_by_density_of_states_microvolt_per_K": {"300 K": [-390, -200, -56, -3], "600 K": [-478, -283, -108, -6], "900 K": [-529, -332, -146, -9]}, "seebeck_coefficient_by_axis_microvolt_per_K": {"a": {"300 K": [-438, -244, -87, -23], "600 K": [-529, -332, -152, -44], "900 K": [-584, -386, -198, -62]}, "c": {"300 K": [-436, -243, null, null], "600 K": [-527, -331, -150, null], "900 K": [-579, -382, -192, null]}}, "conductivity_over_relaxation_time_1e18_per_ohm_m_s": {"300 K": [0.043, 0.42, 4.1, 31], "600 K": [0.041, 0.41, 3.9, 30], "900 K": [0.039, 0.39, 3.8, 28]}, "conductivity_over_relaxation_time_by_axis_1e18_per_ohm_m_s": {"a": {"300 K": [0.04, 0.4, 3.9, 31], "600 K": [0.039, 0.39, 3.7, 30], "900 K": [0.037, 0.37, 3.6, 29]}, "c": {"300 K": [0.048, 0.47, 4.5, null], "600 K": [0.045, 0.45, 4.4, null], "900 K": [0.043, 0.43, 4.1, null]}}, "fermi_level_above_the_conduction_band_bottom_eV": {"300 K": [-0.07, 0.0, 0.11, 0.48], "600 K": [-0.19, -0.07, 0.09, 0.47], "900 K": [-0.33, -0.15, 0.06, 0.45]}, "conductivity_mass_in_electron_masses": {"300 K": [0.66, 0.66, 0.69, 0.91], "600 K": [0.69, 0.69, 0.71, 0.94], "900 K": [0.72, 0.73, 0.75, 0.99]}, "seebeck_mass_in_electron_masses": {"300 K": [0.64, 0.65, 0.65, 0.66], "600 K": [0.66, 0.66, 0.66, 0.64], "900 K": [0.66, 0.66, 0.67, 0.6]}, "highest_power_factor_over_relaxation_time_1e10_W_per_m_K2_s": {"300 K": 3.3, "600 K": 9.1, "900 K": 16}, "doping_at_that_power_factor_per_cm3": {"300 K": 4e+19, "600 K": 1e+20, "900 K": 2e+20}, "seebeck_coefficient_at_that_power_factor_microvolt_per_K": {"300 K": -133, "600 K": -136, "900 K": -146}, "gap_of_these_bands_eV": 4.2}, "structure": {"cell": {"a": 5.617, "c": 13.713}, "sites": [["K", "2b", 0, 0, 0.25], ["K", "4f", "1/3", "2/3", 0.5914], ["Sc", "2a", 0, 0, 0], ["Si", "4f", "1/3", "2/3", 0.1292], ["O", "2c", "1/3", "2/3", 0.25], ["O", "12k", 0.175, 0.35, 0.0922]], "relaxed_in": "r²SCAN", "starting_structure": "a measured one from the Crystallography Open Database"}, "ground_state": {"method": "r²SCAN", "program": "dft", "energy_above_hull_meV_per_atom": 0, "magnetic_order": "none"}, "notes_on_the_results": {"notes": ["The bands have a gap of 4.20 eV, against a gap of 4.20 eV without spin–orbit coupling.", "The sums count the calculated bands' states within 1.2 eV of the band edges, with BoltzTraP2's limit on the Fermi function's argument (fd._FD_XMAX) set to 60. For the second set, our script finds the mean squared velocity at each energy in bins of 0.005 meV, on up to eight randomly shifted k-meshes.", "BoltzTraP2 interpolated the bands from 91 k-points that symmetry leaves distinct, and misses further points near the edges by about 2 meV. The crystal's lattice planes lie up to 13.7 Å apart, so each k-point near a band edge was put on a line of 12 across the zone, at right angles to those planes. As a check, the sums were repeated with lines of half as many, and with a Fourier series that is smoother from one line to the next, each time with other random shifts. That changes the given tables of Seebeck coefficients and conductivities by 4% or less, with a coefficient's size taken as at least 86 μV/K and at most 500. Any that it changes by over 5%, or doesn't give, is null, as is an axis's coefficient wherever its conductivity is. So is any mass or power factor that rests on one, or itself changes by over 10%, or whose best doping isn't settled."]}, "run_times": {"this_property": ["r²SCAN+SOC single point with band energies, 3 runs (26 atoms, 32 k-points): from 12 s (bands at 3 k-points) to 54 s (bands at 37 k-points) on 16 vCPUs (Intel Xeon), summing to 94 s.", "r²SCAN+SOC single point with band energies (26 atoms, 32 k-points, bands at 65 k-points): 61 s on 16 vCPUs (Intel Xeon).", "BoltzTraP2, band interpolation and Boltzmann transport, 3 runs (26 atoms, 20 bands): from 21 s (58 irreducible k-points) to 32 s (91 irreducible k-points) on 4 vCPUs (AMD EPYC), summing to 77 s.", "Together these used 46 vCPU-minutes."]}}